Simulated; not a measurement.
{"formula": "MnSn2SbO8", "space_group": "Cmmm", "property": "Bader charges", "method": {"name": "r²SCAN+U (U = 1.7 eV on Mn), with Bader's analysis of the density", "program": "our DFT code", "known_error": "In our tests on over 100 crystals, our DFT code's and VASP's mean charges of an element differed by 0.01 e in the median, and by about 0.3 e at most, in perchlorates, where our DFT code's match a calculation with all the electrons."}, "notes": ["Sites are numbered by element in the order of the structure's list, and are given only where an element's atoms differ by 0.05 e or more.", "A Bader charge is not an oxidation state: in a salt it's usually smaller, and in an alloy it also counts how the atoms share the space.", "Our own script averages the atoms' charges, and gives any maximum of the density on a bond between two like atoms of a non-metal or metalloid to those atoms.", "The values leave out spin–orbit coupling.", "The remaining notes are on the crystal's structure and ground state.", "In our tests on oxides, the gap in r²SCAN with a U missed measured ones by 0.5 eV on average, and was about as often too wide as too narrow.", "r²SCAN+U can choose the wrong magnetic order, or give one to a crystal that really has none."], "structure": {"cell": {"a": 6.518, "b": 6.628, "c": 6.387}, "sites": [["Mn", "2a", 0, 0, 0], ["Sn", "4l", 0, 0.5, 0.2464], ["Sb", "2d", 0, 0, 0.5], ["O", "4g", 0.2959, 0, 0], ["O", "4h", 0.3023, 0, 0.5], ["O", "8n", 0, 0.1915, 0.2607]], "relaxed_in": "r²SCAN+U (U = 1.7 eV on Mn)", "starting_structure": "a calculated one from the Alexandria database"}, "values": {"mean_charges_e": {"Mn": 1.92, "Sn": 2.63, "Sb": 3.12, "O": -1.29}, "charges_of_unlike_sites_e": {"O1": -1.25, "O2": -1.31, "O3": -1.29}, "mean_basin_volumes_Å3": {"Mn": 8.1, "Sn": 9.8, "Sb": 8.9, "O": 12.7}}, "ground_state": {"method": "r²SCAN+U", "program": "our DFT code", "energy_above_hull_meV_per_atom": 18, "magnetic_order": "antiferromagnetic"}, "run_times": {"this_property": ["Our DFT code, r²SCAN+U single point with Bader charges (24 atoms, 128 k-points, spin-polarised): 25 s on 16 vCPUs (AMD EPYC)."]}}